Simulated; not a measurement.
{"formula": "Ba2RhSn6", "space_group": "P-3m1", "property": "Mössbauer parameters", "of": {"nucleus": "119Sn"}, "method": {"name": "r²SCAN", "program": "dft", "known_error": "In our tests its isomer shifts missed 27 measured ones by 0.12 mm/s on average, and its splittings were typically a quarter off, and too large for tin(II)."}, "notes": ["The parameters are for atoms at rest. Velocities are for the γ ray of 23.87 keV. The splitting has the sign of eQVzz, for the excited level's tabulated quadrupole moment Q of −132 mb (Stone, IAEA, INDC(NDS)-0833, 2021).", "The isomer shift is against CaSnO₃ or SnO₂, from the density at the nucleus by a straight line that is fitted to the measured shifts of 27 sites. How well it ranks similar crystals hasn't been tested.", "Spin–orbit coupling is left out, which can move the gradients at and beside Sn. In our tests it moved some heavy elements' by next to nothing, and Bi's in Bi₂Se₃ by over half."], "values": {"sites": {"Sn": {"isomer_shift_mm_per_s": 2.29, "quadrupole_splitting_mm_per_s": 1.11, "Vzz_1e21_V_per_m2": -13.4, "asymmetry": 0.07, "Vzz_axis": "at 28° to its shortest bond (to Rh)"}}}, "structure": {"cell": {"a": 6.966, "c": 6.082}, "sites": [["Ba", "2d", "1/3", "2/3", 0.1759], ["Rh", "1a", 0, 0, 0], ["Sn", "6i", 0.1622, 0.8378, 0.6911]], "relaxed_in": "r²SCAN", "starting_structure": "a calculated one from the Alexandria database"}, "ground_state": {"method": "r²SCAN", "program": "dft", "energy_above_hull_meV_per_atom": 56, "magnetic_order": "none"}, "notes_on_the_results": {"notes": ["By Löwdin's projections, Sn's valence shell holds 1.46 s and 2.54 p electrons, of which the p orbital along the axis of Vzz holds 0.93 electrons, and the two across it 0.80 each on average. These counts move charge from anions to cations, so they compare only between sites with like neighbours, and to about 0.03 electron. In our tests an imbalance of under 0.2 electron followed the gradient poorly. In a few test crystals an s electron was worth about +3.6 mm/s of shift, and a p electron −0.4."]}, "run_times": {"this_property": ["r²SCAN single point with electric field gradients, 2 runs (9 atoms): 11 s (900 k-points) and 19 s (1,944 k-points) on 16 vCPUs (AMD EPYC).", "r²SCAN single point (9 atoms, 384 k-points): 28 s on 4 vCPUs (AMD EPYC).", "Together these used 9.9 vCPU-minutes."]}}